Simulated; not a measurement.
{"series": "BOC(CF3)(CHC(CF3)(O))*, on the clean faces of conductors", "what_changes": "the face", "about": "These values are gathered from the members' own records, and the series may have further members that aren't given here. A pair of members is compared in the methods that have both. The methods disagree on it if two put it in opposite orders, each by more than any stated margin, and it's otherwise too close to tell if one is within that margin. Signs are counted likewise. A percentage is null where the mean size is within the margin. Agreement between methods doesn't show that they're right.", "quantities": [{"quantity": "the energy of BH3(g) + 2 H2O(g) + 5 CH4(g) + 6 HF(g) → BOC(CF3)(CHC(CF3)(O))* + 16 H2(g), in eV", "methods_and_checks": ["Plane-wave PAW DFT. rev-vdW-DF2 made the structures and vibrations, from starts that learned potentials proposed, and r²SCAN+rVV10, optB88-vdW and RPBE are single points on those structures. optB88-vdW is close kin to rev-vdW-DF2, so their agreement shows little, and RPBE has no dispersion, so it binds large fragments too weakly. A star marks what is adsorbed. Each fragment is alone in its cell on a clean face, where a film that grows is crowded and rough. Energies are electronic, with no zero-point energy unless they say so. Against 9 binding energies of H, O and small molecules on Ru, Rh and Ir, derived from measurements, the mean absolute error was 0.33 eV (29% of the mean size) in rev-vdW-DF2, 0.49 (43%) in r²SCAN+rVV10, 0.33 (29%) in optB88-vdW and 0.29 (25%) in RPBE. In rev-vdW-DF2, all of them were too strong. RPBE's error is mostly that of NH₃ and two alkanes, which it binds too weakly or not at all. In rev-vdW-DF2, 7 differences between them of over 0.2 eV (0.61 on average) were 25% off, and 100% had the right sign. So rev-vdW-DF2 missed our pass mark (0.2 eV and 25%, with differences under 50% off and 85% right in sign). Trends between faces are barely tested. No measured case had a halogen, a precursor or a large ligand, or was on Mo or a compound."], "members": [{"member": "Cu(111)", "rev-vdW-DF2": 8.54, "r²SCAN+rVV10": 9.06, "optB88-vdW": 8.25, "RPBE": 11.31}, {"member": "Ir(100)", "rev-vdW-DF2": 5.41, "r²SCAN+rVV10": 5.55, "optB88-vdW": 5.34, "RPBE": 9.11}, {"member": "Ir(111)", "rev-vdW-DF2": 6.12, "r²SCAN+rVV10": 6.29, "optB88-vdW": 6.02, "RPBE": 10.05}, {"member": "Ir(211)", "rev-vdW-DF2": 5.11, "r²SCAN+rVV10": 5.23, "optB88-vdW": 4.96, "RPBE": 8.8}, {"member": "Rh(100)", "rev-vdW-DF2": 5.41, "r²SCAN+rVV10": 5.51, "optB88-vdW": 5.29, "RPBE": 9.17}, {"member": "Rh(111)", "rev-vdW-DF2": 6.08, "r²SCAN+rVV10": 6.29, "optB88-vdW": 5.91, "RPBE": 9.91}, {"member": "Rh(211)", "rev-vdW-DF2": 5.28, "r²SCAN+rVV10": 5.39, "optB88-vdW": 5.17, "RPBE": 9.19}, {"member": "Ru(0001)", "rev-vdW-DF2": 5.97, "r²SCAN+rVV10": 6.2, "optB88-vdW": 5.85, "RPBE": 9.91}], "agreement": {"margin": 0.05, "all methods but RPBE": {"on_each_member's_sign": {"agree": 8, "disagree": 0}, "on_each_pair's_order": {"agree": 26, "disagree": 0, "too_close_to_tell": 2}}, "all methods": {"on_each_member's_sign": {"agree": 8, "disagree": 0}, "on_each_pair's_order": {"agree": 23, "disagree": 1, "too_close_to_tell": 4}}, "r²SCAN+rVV10 against rev-vdW-DF2": {"on_each_member's_sign": {"agree": 8, "disagree": 0}, "on_each_pair's_order": {"agree": 26, "disagree": 0, "too_close_to_tell": 2}, "mean_difference": 0.2, "mean_absolute_difference_as_percent_of_the_mean_size": 3.3, "mean_absolute_difference_in_changes_between_members_as_percent_of_their_mean_size": 12.5}, "optB88-vdW against rev-vdW-DF2": {"on_each_member's_sign": {"agree": 8, "disagree": 0}, "on_each_pair's_order": {"agree": 26, "disagree": 0, "too_close_to_tell": 2}, "mean_difference": -0.141, "mean_absolute_difference_as_percent_of_the_mean_size": 2.4, "mean_absolute_difference_in_changes_between_members_as_percent_of_their_mean_size": 6.5}, "RPBE against rev-vdW-DF2": {"on_each_member's_sign": {"agree": 8, "disagree": 0}, "on_each_pair's_order": {"agree": 23, "disagree": 1, "too_close_to_tell": 4}, "mean_difference": 3.69, "mean_absolute_difference_as_percent_of_the_mean_size": 61.6, "mean_absolute_difference_in_changes_between_members_as_percent_of_their_mean_size": 32.8}}}]}